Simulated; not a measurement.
{"formula": "TmNiSn", "space_group": "Pnma", "property": "Bader charges", "method": {"name": "r²SCAN, with Bader's analysis of the density", "program": "our DFT code", "known_error": "In our tests on ten compounds of lanthanides with 4f in the core, our DFT code's charge on the lanthanide was 0.03 to 0.08 e higher than VASP's, and no other element's differed by more."}, "notes": ["A Bader charge is not an oxidation state: in a salt it's usually smaller, and in an alloy it also counts how the atoms share the space.", "Our own script averages the atoms' charges, and gives any maximum of the density on a bond between two like atoms of a non-metal or metalloid to those atoms.", "Electrons between the atoms, as in an electride, count as an atom's unless the density has a maximum there.", "The values leave out spin–orbit coupling.", "The remaining notes are on the crystal's structure and ground state.", "Tm is calculated as trivalent, with its 4f electrons held in the core, so their moment and levels are left out. Its PAW file is pslibrary's, regenerated with an added f projector that was set by agreement with VASP.", "The ground state's values with spin–orbit coupling are our DFT code's without it, plus the changes that VASP finds in r²SCAN, since our DFT code can't add it with our PAW files that hold 4f electrons in the core."], "structure": {"cell": {"a": 6.992, "b": 4.409, "c": 7.579}, "sites": [["Tm", "4c", 0.0132, 0.25, 0.2026], ["Ni", "4c", 0.298, 0.25, 0.9154], ["Sn", "4c", 0.1904, 0.25, 0.5871]], "relaxed_in": "r²SCAN", "starting_structure": "a calculated one from the Materials Project"}, "values": {"mean_charges_e": {"Tm": 1.56, "Ni": -0.88, "Sn": -0.69}, "mean_basin_volumes_Å3": {"Tm": 15.9, "Ni": 17.9, "Sn": 24.5}}, "ground_state": {"method": "r²SCAN", "program": "our DFT code", "energy_above_hull_meV_per_atom": 0, "magnetic_order_without_4f_moments": "none"}, "run_times": {"this_property": ["Our DFT code, r²SCAN single point with Bader charges (12 atoms, 400 k-points): 18 s on 16 vCPUs (AMD EPYC)."]}}